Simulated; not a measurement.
{"formula": "Hg(HF)2(AsF6)2", "space_group": "P-1", "property": "refractive index and optical absorption", "method": {"name": "r²SCAN+rVV10 by independent particles, moved to HSE06's gap, without excitons, local fields, phonons or spin–orbit coupling", "program": "dft", "known_error": "In our tests on 54 crystals with direct gaps over 1.2 eV, it missed the refractive index measured below the gap by 3% on average, while Abbe numbers were about a quarter too high, and absorption near the edge was often only half the measured."}, "notes": ["Local fields would lower the index and the absorption most for light polarised perpendicular to its chains. If p, d or f levels of Hg form a band edge, spin–orbit coupling mixes them, which can brighten a weak or forbidden transition, though not one that parity forbids.", "The onsets rest on HSE06's gap, which is too narrow in such halides, and leave out excitons, which lower a real edge and so take back part of that error. In our tests on five, that gap lay from 1.5 eV under the measured edge of absorption to 0.3 above it.", "The remaining notes are on the crystal's structure and ground state.", "The gap of a halide in r²SCAN+rVV10 is typically 25 to 35% too narrow, by our tests.", "With spin–orbit coupling a gap in r²SCAN+rVV10 is usually too narrow, so it needn't be nearer the real one than the gap without."], "caution": "Some of these results are doubtful; see the notes after them.", "values": {"refractive_index_at_long_wavelengths": 1.46, "electronic_permittivity": 2.12, "refractive_index_at_589_nm": 1.46, "refractive_index_at_589_nm_by_polarisation": {"at 18° from c": 1.45, "at 41° from a": 1.46, "at 40° from b": 1.48}, "birefringence_at_long_wavelengths": 0.024, "birefringence_at_589_nm": 0.025, "abbe_number": 74, "onset_of_direct_absorption_at_1_per_μm_eV": 6.49, "onset_above_band_gap_eV": 0.47, "onset_of_direct_absorption_at_10_per_μm_eV": 6.9, "direct_absorption_at_589_nm_per_μm": 0, "efficiency_of_an_ideal_solar_cell_0.5_μm_thick_by_direct_absorption_percent": 0.0}, "structure": {"cell": {"a": 4.847, "b": 6.944, "c": 7.449, "alpha": 93.14, "beta": 77.3, "gamma": 77.71}, "sites": [["Hg", "1a", 0, 0, 0], ["As", "2i", 0.3791, 0.3098, 0.258], ["H", "2i", 0.0706, 0.3502, 0.8153], ["F", "2i", 0.0821, 0.4265, 0.1706], ["F", "2i", 0.178, 0.2169, 0.8141], ["F", "2i", 0.1601, 0.3041, 0.4682], ["F", "2i", 0.3128, 0.0793, 0.1813], ["F", "2i", 0.3145, 0.8251, 0.6822], ["F", "2i", 0.3961, 0.7048, 0.9678], ["F", "2i", 0.4471, 0.5328, 0.3147]], "relaxed_in": "r²SCAN+rVV10", "starting_structure": "a measured one from the Crystallography Open Database"}, "ground_state": {"method": "r²SCAN+rVV10", "program": "dft", "energy_above_hull_meV_per_atom": 1, "magnetic_order": "none"}, "notes_on_the_results": {"notes": ["Every transition is moved up by 1.55 eV, which makes the least direct gap 6.03 eV, as in HSE06. That is also its band gap, to within 0.02 eV.", "The transition across r²SCAN+rVV10's least direct gap, at Γ, is forbidden or nearly so: its Kane energy 2|p|²/m is under 0.01 eV. The first transition at that point whose mean Kane energy is 1 eV or more lies 0.74 eV higher.", "Direct absorption that is under 1 per μm, but can still matter in a thick piece, begins at the least direct gap of 6.03 eV.", "The polarisations' onsets lie close together: their spread, from where one reaches 1 per μm to where all do, is 0.05 eV.", "Up to 13 eV, the mean ε₂, smoothed by 0.1 eV, has peaks of 0.75 at 7.2 eV, 0.91 at 8.0 eV and 1.2 at 9.7 eV.", "Spin–orbit coupling, which is left out, narrows the least direct gap by 0.14 eV, and may move the onsets by as much.", "The remaining notes are on the crystal's structure and ground state.", "The crystal's relaxation moved far from the starting structure.", "Its volume ends 6% smaller than in the measured structure from which it began. The calculation leaves out thermal and zero-point expansion."]}, "run_times": {"this_property": ["HSE06 single point with band energies (19 atoms, 24 k-points, bands at 5 k-points): 31 s on 16 vCPUs (Intel Xeon).", "r²SCAN+rVV10 single point with independent-particle optics (19 atoms, 72 k-points, 129 bands, k·p interpolation between the k-points): 29 s on 16 vCPUs (Intel Xeon).", "r²SCAN+rVV10 single point with independent-particle optics (19 atoms, 72 k-points, 1 k-point for the optics, 32 empty bands): 10 s on 16 vCPUs (AMD EPYC).", "Together these used 19 vCPU-minutes."]}}